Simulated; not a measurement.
{"formula": "C13H15BrF4N2", "space_group": "Cc", "property": "relaxed structure and formation energy", "method": {"name": "r²SCAN+rVV10", "program": "dft", "known_error": "On molecular and organic crystals with hydrogen in our tests, none with a Hubbard U, it put 14 formation energies 0.1 eV per atom below their measured enthalpies, and made volumes 5% too small, on average. Its competing phases and elements may have used any of our builds. Put on one zero, their energies agreed within 0.13 meV per atom in nine of ten, but about one magnetic run in fifty ended in another state."}, "notes": ["The hull is built from a list of measured and predicted phases of these elements, in the same method. Most of those were relaxed by a learned potential and then loosely by DFT, which in a few left the potential's cell as it was.", "The formation energy leaves out zero-point energy, which matters with so much hydrogen.", "The cohesive energy is relative to free atoms, and not to free molecules.", "An organic compound can lie far above the hull and still keep, since its bonds change only over high barriers.", "The groups are judged by their atoms' distances, and leave out bonds to metals.", "A label such as C1 counts that element's sites, in the structure's order.", "The formation energy is relative to graphite, H₂ molecules, N₂ molecules, solid Br₂ and F₂ molecules.", "Our list of phases has no other structure of this formula, so none was compared.", "In a crystal of molecules, the gap in r²SCAN+rVV10 was typically 35 to 45% narrower than by G₀W₀ in our tests."], "structure": {"cell": {"a": 10.625, "b": 10.4, "c": 12.476, "beta": 111.87}, "sites": [["C", "4a", 0, 0.0195, 0], ["C", "4a", 0.0614, 0.2349, 0.9489], ["C", "4a", 0.16, 0.1932, 0.7967], ["C", "4a", 0.1673, 0.1805, 0.9098], ["C", "4a", 0.2405, 0.4687, 0.3072], ["C", "4a", 0.2474, 0.3917, 0.49], ["C", "4a", 0.2592, 0.1438, 0.7613], ["C", "4a", 0.281, 0.1182, 0.9866], ["C", "4a", 0.3542, 0.293, 0.4877], ["C", "4a", 0.3706, 0.0801, 0.8381], ["C", "4a", 0.3636, 0.3862, 0.3118], ["C", "4a", 0.3802, 0.0683, 0.9512], ["C", "4a", 0.3799, 0.4278, 0.9804], ["H", "4a", 0.0163, 0.3207, 0.8998], ["H", "4a", 0.0516, 0.0461, 0.0905], ["H", "4a", 0.0699, 0.021, 0.4637], ["H", "4a", 0.1051, 0.2592, 0.0404], ["H", "4a", 0.1477, 0.3467, 0.454], ["H", "4a", 0.1475, 0.4134, 0.2664], ["H", "4a", 0.2367, 0.4446, 0.7567], ["H", "4a", 0.2675, 0.4212, 0.5788], ["H", "4a", 0.3069, 0.2118, 0.4317], ["H", "4a", 0.3322, 0.294, 0.2683], ["H", "4a", 0.3835, 0.3902, 0.0633], ["H", "4a", 0.3869, 0.3478, 0.9263], ["H", "4a", 0.4175, 0.2616, 0.5744], ["H", "4a", 0.4299, 0.4384, 0.2779], ["H", "4a", 0.4487, 0.0429, 0.8103], ["N", "4a", 0.2497, 0.493, 0.9229], ["N", "4a", 0.4463, 0.3567, 0.4364], ["Br", "4a", 0.0616, 0.1572, 0.2776], ["F", "4a", 0.0548, 0.2556, 0.7191], ["F", "4a", 0.2449, 0.1588, 0.651], ["F", "4a", 0.297, 0.107, 0.0979], ["F", "4a", 0.4867, 0.0086, 0.0296]], "relaxed_in": "r²SCAN+rVV10", "before_relaxation": {"source": "a measured one from the Crystallography Open Database", "space_group": "Cc", "cell": {"a": 10.802, "b": 10.615, "c": 12.626, "beta": 110.99}, "sites": [["C", "4a", 0, 0.0134, 0], ["C", "4a", 0.0612, 0.2256, 0.9516], ["C", "4a", 0.1548, 0.1943, 0.7965], ["C", "4a", 0.1634, 0.1764, 0.9079], ["C", "4a", 0.2463, 0.474, 0.3096], ["C", "4a", 0.2504, 0.401, 0.4899], ["C", "4a", 0.2514, 0.1507, 0.7582], ["C", "4a", 0.2755, 0.1145, 0.9789], ["C", "4a", 0.3552, 0.304, 0.4896], ["C", "4a", 0.3612, 0.0874, 0.8294], ["C", "4a", 0.369, 0.3916, 0.3159], ["C", "4a", 0.3708, 0.0693, 0.94], ["C", "4a", 0.3826, 0.4239, 0.9793], ["H", "4a", 0.0245, 0.3049, 0.9112], ["H", "4a", 0.0442, 0.0293, 0.0823], ["H", "4a", 0.0655, 0.0244, 0.4711], ["H", "4a", 0.1049, 0.2462, 0.033], ["H", "4a", 0.1615, 0.3619, 0.4581], ["H", "4a", 0.164, 0.425, 0.2729], ["H", "4a", 0.2428, 0.4506, 0.7625], ["H", "4a", 0.2655, 0.4259, 0.5692], ["H", "4a", 0.3118, 0.2293, 0.4445], ["H", "4a", 0.339, 0.3118, 0.2739], ["H", "4a", 0.3859, 0.3885, 0.0528], ["H", "4a", 0.3907, 0.3531, 0.9311], ["H", "4a", 0.4059, 0.2761, 0.5681], ["H", "4a", 0.4247, 0.4373, 0.2811], ["H", "4a", 0.4279, 0.0574, 0.8031], ["N", "4a", 0.2536, 0.4862, 0.9239], ["N", "4a", 0.4476, 0.3641, 0.4384], ["Br", "4a", 0.0738, 0.1594, 0.2782], ["F", "4a", 0.0516, 0.2579, 0.7247], ["F", "4a", 0.2357, 0.1704, 0.649], ["F", "4a", 0.2925, 0.0972, 0.0884], ["F", "4a", 0.4769, 0.0077, 0.0138]]}}, "values": {"formation_energy_eV_per_atom": -0.309, "energy_above_hull_meV_per_atom": 299, "cohesive_energy_eV_per_atom": 4.59, "band_gap_eV": 3.29, "gap_is_direct": true, "least_direct_gap_eV": 3.29, "density_g_per_cm3": 1.84, "volume_Å3_per_atom": 9.14, "magnetic_order": "none", "covalent_groups_of_non_metals_per_formula_unit": {"C13H15F4N2": 1}, "dimensions_of_bonding": 0, "is_polar": true, "nearest_neighbours_Å": {"C–H": 1.08, "C–F": 1.34, "C–C": 1.38, "C–N": 1.46, "H–Br": 2.57}, "neighbours": {"C1, C2, C5, C6, C9, C11 and C13": "2 H at 1.09 Å (109 to 112° apart), 1 N at 1.46 to 1.51 Å and 1 C at 1.49 to 1.55 Å (N–C–C 108 to 114°)", "C3, C7, C8 and C12": "1 F at 1.34 Å and 2 C at 1.38 to 1.39 Å", "C4": "3 C (2 at 1.39 and 1 at 1.49 Å)", "C10": "1 H at 1.08 Å and 2 C at 1.38 Å (C–C–C 118°)", "H1, H2, H3, H4, H5, H6, H7, H8, H9, H10, H11, H12, H13, H14 and H15": "1 C at 1.08 to 1.09 Å", "N1": "3 C (1 at 1.46 and 2 at 1.47 Å)", "N2": "4 C at 1.51 Å", "Br": "2 H at 2.57 Å (56° apart)", "F1, F2, F3 and F4": "1 C at 1.34 Å"}, "lowest_mixture_of_other_formulas": [{"formula": "NH4(HF)3F", "space_group": "R3c", "share_of_atoms": 0.343, "formation_energy_eV_per_atom": -1.365, "structure_is_from": "the Materials Project"}, {"formula": "C", "share_of_atoms": 0.343}, {"formula": "NH4Br", "space_group": "P-43m", "share_of_atoms": 0.171, "formation_energy_eV_per_atom": -0.6, "structure_is_from": "the Materials Project"}, {"formula": "CH4", "space_group": "I-43m", "share_of_atoms": 0.143, "formation_energy_eV_per_atom": -0.258, "structure_is_from": "the Materials Project"}], "energy_above_that_mixture_meV_per_atom": 299}, "measured": ["Measured at 123 K: a = 10.802 Å, b = 10.615 Å, c = 12.626 Å and β = 110.99° (Chem.Commun., 2011; COD 7106696). The relaxed volume is 5.3% smaller. In the measured cell, the relaxed fractional coordinates put every atom but H within 0.17 Å of its measured place, and every H within 0.26 Å. A measured place of H is often rough, above all where it was found with X-rays, which hardly see H and put it too near the atom that it is bonded to."], "notes_on_the_results": {"notes": ["DFT reaches this structure both by itself and after a learned potential has taken the relaxation's first steps. No distortion of lower symmetry was looked for, except any that an order of spins or orbitals brings, so the crystal may be unstable against one.", "Its volume ends 5% smaller than in the measured structure from which it began. The calculation leaves out thermal and zero-point expansion.", "The strongest bonds, judged by their lengths, form separate C₁₃H₁₅N₂F₄ groups and single Br atoms, and the shortest contact between those is H–H at 2.37 Å. That joins two of one kind of part, and not parts of different kinds. Between atoms other than H it is F–F at 2.94 Å.", "No moments survive from a start with parallel spins.", "The band gap is direct, at the zone-boundary point k = (0.5, 0.5, 0). The conduction bands are as low at the zone-boundary point k = (0.5, 0.5, −0.5), to within 0.01 eV. Here k is in the reciprocal axes of the conventional cell."]}, "run_times": {"relaxation_and_ground_state": ["The learned potential PET-MAD, first guess at the structure, which DFT may not use (70 atoms): 55 s on 4 vCPUs (AMD EPYC).", "r²SCAN+rVV10 single point, 2 runs (70 atoms, 18 k-points, spin-polarised): 29 to 33 s each on 16 vCPUs (Intel Xeon).", "r²SCAN+rVV10 relaxation, 4 runs (70 atoms): from 23 s (9 k-points, 7 steps) to 67 s (9 k-points, 10 steps) on 16 vCPUs, summing to 2.8 min.", "r²SCAN+rVV10 single point with band energies, 2 runs (70 atoms, 18 k-points): 22 s (bands at 29 k-points) and 24 s (bands at 54 k-points) on 16 vCPUs (AMD EPYC).", "Together these used 76 vCPU-minutes."]}}